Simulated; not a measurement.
{"material": "HfN on AlGaN₂(000-1)", "family": "contacts to nitride semiconductors", "design": {"semiconductor": "AlGaN2", "face": "(000-1)", "contact": "HfN"}, "name": "HfN on AlGaN₂(000-1)", "semiconductor": "AlGaN2", "semiconductor_face": "(000-1)", "contact": "HfN", "contact_structure": "rock salt", "contact_space_group": "Fm-3m", "spin": "none, so any magnetic order is left out", "terminating_element": null, "segregated_element": null, "method": "Periodic cells of alternating semiconductor and contact, each with two interfaces and its own orientation of the contact, which takes the strain. The learned potential PET-MAD chose each cell's endings and arrangement. Our DFT code then relaxed all but the semiconductor's middle in r²SCAN (PAW, 480 eV). A barrier joins r²SCAN's Fermi level to the bulk's HSE06 band edges through the electrostatic potential in that middle, with spin–orbit coupling in the valence edge. It is the named face's, and the interface energy is the mean of that face's and the opposite one's. The interface energy is against the bulk semiconductor and the strained contact, whose strain energy is the learned potential's, at the chemical potentials given, which are in the middle of any range that is left free, and against the pure element for any added atoms. That with no reservoir has each cell at the potentials that favour it least, of those that the two crystals allow with the difference between the two mixed elements held as given. A relaxation has settled once its forces are under 0.12 eV/Å and the next step promises under 0.03 eV, or once they are under 0.35 eV/Å and two steps have gained under 0.03 eV.", "check_against_measurements": {"summary": "This method failed its comparison with measurements on such contacts. Against published electron barriers of 13 contacts on GaN and AlN, it was 1.16 eV off (root mean square), though studies of n-type and p-type layers differ by more than that among themselves. Within one study, the difference between two contacts was 1.00 eV off, which is worse than the 0.42 eV of predicting none. AlGaN₂, BN, most compounds and interface energies are unchecked. That comparison came before the search was made to favour stoichiometric faces, and a rerun of most of its cases was still worse than predicting none. The calculated gaps of GaN and AlN are 3.15 and 5.61 eV, against a measured 3.43 (Liu et al., MRS Proceedings) and 6.02 (Physical Review B 82, 075208, 2010). So these values are this method's, and aren't known to be a real contact's.", "properties": {}}, "notes": ["across this face the ordered alloy is a stack of pure planes, and each face is tried with only three of its four endings, so which parent compound's layer the contact meets, and a surplus of up to a plane, needn't be a preference", "on this polar face the barrier is rough, as the potential's slope in the semiconductor's middle is followed in a straight line to the face", "every interface is clean and at 0 K; the search lets the outer 3 to 4 Å of each crystal mix, which for a reactive metal can take up most or all of the contact, as that may be only 11 Å thick", "the search is short and can miss the lowest arrangement, and the barriers have no image lowering or band bending", "the k-mesh is shifted to leave out the zone's centre, so states at a band's very edge aren't sampled; a negative barrier means that the Fermi level lies in the band, and its size is rough", "VASP supplied the band edges' small steps from the k-mesh to the true extrema, and the spin–orbit shift", "the two mixed elements' chemical potentials differ as the energies of formation of AlN and GaN do, or as nearly as the contact allows", "AlGaN₂ is an ordered crystal, which stands for the alloy with equal parts", "the search could add or remove outer atoms, so the element that meets the contact needn't be the one that usually ends this face"], "electron_barrier_eV": 2.0, "hole_barrier_eV": 2.18, "hse06_band_gap_eV": 4.18, "interface_energy_J_per_m2": 0.15, "interface_energy_with_no_reservoir_J_per_m2": 0.55, "values_are": "means over the cells", "cells_without_a_result": 0, "barrier_standard_error_eV": 0.19, "barrier_standard_error_is": "from the 0.27 eV by which such a contact's cells usually scatter", "chemical_potentials_against_the_elements_eV": {"Al": -2.6, "Ga": -0.65, "N": -0.65, "Hf": -3.11}, "cells": [{"contact_face": "(111)", "contact_strains_percent": [-1.7, -1.7], "area_angstrom2": 25.7, "formula": "Al15Ga12Hf13N42", "electron_barrier_eV": 2.02, "hole_barrier_eV": 2.16, "interface_energy_J_per_m2": 0.09, "rough_electron_barrier_at_the_opposite_face_eV": 1.7, "k_mesh": [6, 6, 1], "largest_force_eV_per_angstrom": 0.094, "relaxation_settled": true, "thickest_mixed_layer_angstrom": 0.0, "contact_atoms": 28, "contact_atoms_over_3.6_angstrom_from_the_semiconductors": 18, "structure_from_the_learned_potential": {"lattice_angstrom": [[4.718, 2.724, 0.0], [-4.718, 2.724, 0.0], [-1.578, -0.905, 36.069]], "species": ["N", "N", "N", "Hf", "Hf", "Hf", "N", "N", "N", "Al", "Al", "Al", "N", "N", "N", "Ga", "Ga", "Ga", "N", "N", "N", "Al", "Al", "Al", "N", "N", "N", "Ga", "Ga", "Ga", "N", "N", "N", "Al", "Al", "Al", "N", "N", "N", "Ga", "Ga", "Ga", "N", "N", "N", "Al", "Al", "Al", "N", "N", "N", "Ga", "Ga", "Ga", "N", "N", "N", "Al", "Al", "Al", "N", "N", "N", "Hf", "N", "N", "N", "Hf", "Hf", "Hf", "N", "N", "N", "Hf", "Hf", "Hf", "N", "N", "N", "Hf", "Hf", "Hf"], "cartesian_positions_angstrom": [[-1.57, 0.906, -14.825], [0.003, 3.629, -14.825], [1.576, 0.906, -14.825], [0.003, 1.815, -13.424], [3.148, 1.815, -13.424], [-3.143, 1.815, -13.424], [1.576, 2.721, -12.368], [-1.57, 2.721, -12.368], [0.003, -0.003, -12.369], [-1.571, 2.722, -10.455], [1.574, 2.722, -10.455], [0.001, -0.002, -10.455], [-1.572, 0.905, -9.906], [0.0, 3.629, -9.906], [1.573, 0.905, -9.906], [-1.572, 0.907, -7.926], [0.0, 3.631, -7.926], [1.573, 0.907, -7.926], [-1.573, 2.723, -7.28], [1.573, 2.723, -7.28], [0.0, -0.001, -7.28], [-1.572, 2.723, -5.377], [0.001, -0.001, -5.377], [1.574, 2.723, -5.377], [-3.145, 3.631, -4.813], [-1.572, 0.907, -4.813], [0.0, 3.631, -4.812], [-3.145, 3.632, -2.846], [-1.573, 0.908, -2.846], [0.0, 3.632, -2.846], [-1.573, 2.724, -2.178], [0.0, 0.0, -2.178], [1.573, 2.724, -2.178], [-1.573, 2.724, -0.286], [0.0, 0.0, -0.286], [1.573, 2.724, -0.286], [-3.145, 3.632, 0.286], [-1.573, 0.908, 0.286], [0.0, 3.632, 0.286], [-3.145, 3.632, 2.252], [-1.573, 0.908, 2.252], [0.0, 3.632, 2.252], [-1.573, 2.724, 2.919], [0.0, 0.0, 2.919], [1.573, 2.724, 2.919], [-1.572, 2.723, 4.81], [0.002, 0.001, 4.81], [1.573, 2.725, 4.81], [-3.142, 3.634, 5.391], [-1.572, 0.904, 5.391], [-0.003, 3.634, 5.391], [-3.133, 3.64, 7.344], [-0.011, 3.64, 7.344], [3.146, 3.62, 7.344], [0.02, 0.013, 8.02], [-1.572, 2.702, 8.02], [1.553, 2.737, 8.02], [0.099, 0.059, 9.893], [1.475, 2.782, 9.893], [-1.572, 2.613, 9.894], [-0.099, 3.692, 10.526], [1.672, 0.967, 10.528], [3.146, 3.52, 10.528], [3.146, 1.82, 11.912], [1.668, 2.671, 13.44], [-1.572, 2.835, 13.441], [4.624, 2.671, 13.442], [1.52, 0.879, 14.471], [0.051, 3.603, 14.472], [-1.574, 0.969, 14.474], [3.147, 1.816, 15.926], [0.001, 1.816, 15.905], [-3.145, 1.816, 15.905], [-1.575, 2.73, 17.279], [-0.006, -0.001, 17.278], [1.574, 2.723, 17.278], [-1.573, 0.907, 18.569], [-0.001, 3.632, 18.569], [1.573, 0.909, 18.568], [3.143, 1.816, 19.872], [-0.003, 1.816, 19.871], [-3.148, 1.816, 19.871]]}, "structure_relaxed_in_r2scan": {"lattice_angstrom": [[4.718, 2.724, 0.0], [-4.718, 2.724, 0.0], [-1.574, -0.902, 36.009]], "species": ["N", "N", "N", "Hf", "Hf", "Hf", "N", "N", "N", "Al", "Al", "Al", "N", "N", "N", "Ga", "Ga", "Ga", "N", "N", "N", "Al", "Al", "Al", "N", "N", "N", "Ga", "Ga", "Ga", "N", "N", "N", "Al", "Al", "Al", "N", "N", "N", "Ga", "Ga", "Ga", "N", "N", "N", "Al", "Al", "Al", "N", "N", "N", "Ga", "Ga", "Ga", "N", "N", "N", "Al", "Al", "Al", "N", "N", "N", "Hf", "N", "N", "N", "Hf", "Hf", "Hf", "N", "N", "N", "Hf", "Hf", "Hf", "N", "N", "N", "Hf", "Hf", "Hf"], "cartesian_positions_angstrom": [[-1.572, 0.904, -14.802], [0.001, 3.628, -14.802], [1.573, 0.904, -14.802], [0.0, 1.812, -13.427], [3.145, 1.811, -13.425], [-3.144, 1.811, -13.424], [1.574, 2.722, -12.356], [-1.573, 2.722, -12.356], [0.0, -0.002, -12.358], [-1.572, 2.725, -10.465], [1.574, 2.725, -10.465], [0.001, 0.001, -10.466], [-1.572, 0.909, -9.896], [0.001, 3.633, -9.896], [1.573, 0.909, -9.896], [-1.572, 0.908, -7.934], [0.001, 3.632, -7.934], [1.573, 0.908, -7.934], [-1.572, 2.724, -7.274], [1.574, 2.724, -7.274], [0.001, 0.0, -7.274], [-1.572, 2.724, -5.378], [0.0, 0.0, -5.378], [1.573, 2.724, -5.378], [-3.145, 3.632, -4.81], [-1.572, 0.908, -4.81], [0.0, 3.632, -4.81], [-3.145, 3.632, -2.846], [-1.573, 0.908, -2.846], [0.0, 3.632, -2.846], [-1.573, 2.724, -2.178], [0.0, 0.0, -2.178], [1.573, 2.724, -2.178], [-1.573, 2.724, -0.286], [0.0, 0.0, -0.286], [1.573, 2.724, -0.286], [-3.145, 3.632, 0.286], [-1.573, 0.908, 0.286], [0.0, 3.632, 0.286], [-3.145, 3.632, 2.252], [-1.573, 0.908, 2.252], [0.0, 3.632, 2.252], [-1.573, 2.724, 2.919], [0.0, 0.0, 2.919], [1.573, 2.724, 2.919], [-1.573, 2.723, 4.813], [0.001, 0.001, 4.813], [1.571, 2.725, 4.813], [-3.142, 3.634, 5.387], [-1.573, 0.904, 5.387], [-0.004, 3.634, 5.387], [-3.134, 3.638, 7.351], [-0.012, 3.638, 7.351], [3.145, 3.619, 7.35], [0.019, 0.011, 8.006], [-1.573, 2.701, 8.006], [1.554, 2.735, 8.006], [0.093, 0.052, 9.902], [1.48, 2.777, 9.901], [-1.573, 2.618, 9.902], [-0.093, 3.685, 10.511], [1.665, 0.962, 10.511], [3.145, 3.525, 10.511], [3.145, 1.819, 11.938], [1.672, 2.666, 13.43], [-1.573, 2.839, 13.428], [4.618, 2.666, 13.43], [1.524, 0.882, 14.476], [0.047, 3.606, 14.476], [-1.573, 0.967, 14.476], [3.145, 1.816, 15.917], [0.001, 1.816, 15.884], [-3.147, 1.816, 15.884], [-1.574, 2.727, 17.244], [-0.003, -0.004, 17.243], [1.573, 2.72, 17.243], [-1.573, 0.908, 18.542], [0.0, 3.635, 18.538], [1.571, 0.911, 18.538], [3.144, 1.816, 19.842], [0.0, 1.823, 19.847], [-3.148, 1.823, 19.847]]}}, {"contact_face": "(111)", "contact_strains_percent": [-1.7, -1.7], "area_angstrom2": 25.7, "formula": "Al15Ga12Hf13N42", "electron_barrier_eV": 1.98, "hole_barrier_eV": 2.2, "interface_energy_J_per_m2": 0.21, "rough_electron_barrier_at_the_opposite_face_eV": 1.55, "k_mesh": [6, 6, 1], "largest_force_eV_per_angstrom": 0.037, "relaxation_settled": true, "thickest_mixed_layer_angstrom": 0.0, "contact_atoms": 28, "contact_atoms_over_3.6_angstrom_from_the_semiconductors": 18, "structure_from_the_learned_potential": {"lattice_angstrom": [[4.718, 2.724, 0.0], [-4.718, 2.724, 0.0], [1.565, -0.906, 36.169]], "species": ["N", "N", "N", "Hf", "Hf", "Hf", "N", "N", "N", "Al", "Al", "Al", "N", "N", "N", "Ga", "Ga", "Ga", "N", "N", "N", "Al", "Al", "Al", "N", "N", "N", "Ga", "Ga", "Ga", "N", "N", "N", "Al", "Al", "Al", "N", "N", "N", "Ga", "Ga", "Ga", "N", "N", "N", "Al", "Al", "Al", "N", "N", "N", "Ga", "Ga", "Ga", "N", "N", "N", "Al", "Al", "Al", "N", "N", "N", "Hf", "N", "N", "N", "Hf", "Hf", "Hf", "N", "N", "N", "Hf", "Hf", "Hf", "N", "N", "N", "Hf", "Hf", "Hf"], "cartesian_positions_angstrom": [[0.003, 1.814, -14.815], [3.148, 1.815, -14.815], [-3.143, 1.814, -14.815], [0.0, 3.632, -13.412], [1.573, 0.908, -13.412], [-1.572, 0.908, -13.412], [1.574, 2.723, -12.362], [0.002, -0.001, -12.362], [-1.571, 2.723, -12.362], [0.002, -0.003, -10.453], [1.574, 2.721, -10.453], [-1.571, 2.721, -10.454], [1.574, 0.904, -9.906], [0.001, 3.628, -9.906], [-1.572, 0.904, -9.906], [1.573, 0.906, -7.924], [0.001, 3.63, -7.924], [-1.572, 0.907, -7.924], [1.573, 2.722, -7.281], [0.0, -0.001, -7.281], [-1.572, 2.723, -7.281], [-1.571, 2.723, -5.376], [0.001, -0.001, -5.376], [1.574, 2.723, -5.376], [-3.145, 3.63, -4.814], [-1.572, 0.907, -4.814], [0.0, 3.63, -4.814], [-3.145, 3.632, -2.846], [-1.573, 0.908, -2.846], [0.0, 3.632, -2.846], [-1.573, 2.724, -2.178], [0.0, 0.0, -2.178], [1.573, 2.724, -2.178], [-1.573, 2.724, -0.286], [0.0, 0.0, -0.286], [1.573, 2.724, -0.286], [-3.145, 3.632, 0.286], [-1.573, 0.908, 0.286], [0.0, 3.632, 0.286], [-3.145, 3.632, 2.252], [-1.573, 0.908, 2.252], [0.0, 3.632, 2.252], [-1.573, 2.724, 2.919], [0.0, 0.0, 2.919], [1.573, 2.724, 2.919], [-1.573, 2.725, 4.81], [0.001, -0.001, 4.81], [1.575, 2.725, 4.81], [-3.148, 3.634, 5.39], [-1.569, 0.91, 5.391], [0.0, 3.628, 5.391], [0.0, 3.619, 7.345], [1.56, 0.917, 7.345], [-1.56, 0.916, 7.345], [-1.595, 2.739, 8.018], [0.0, 5.423, 8.019], [1.595, 2.738, 8.019], [-1.665, 2.78, 9.894], [0.0, 5.343, 9.895], [1.667, 2.78, 9.896], [1.464, 0.973, 10.528], [-1.464, 0.973, 10.529], [0.0, 3.508, 10.529], [-0.0, 1.818, 11.971], [1.466, 0.968, 13.546], [-1.474, 0.967, 13.546], [-0.003, 3.513, 13.547], [-0.004, 5.389, 14.577], [1.62, 2.752, 14.58], [-1.628, 2.753, 14.578], [1.569, 4.54, 16.012], [-0.004, 1.815, 16.036], [-1.576, 4.54, 16.012], [3.143, 3.635, 17.387], [1.562, 0.911, 17.387], [-0.007, 3.628, 17.386], [-0.005, 5.448, 18.676], [-1.577, 2.723, 18.676], [1.567, 2.723, 18.676], [1.567, 4.539, 19.98], [-0.006, 1.815, 19.981], [3.139, 1.815, 19.98]]}, "structure_relaxed_in_r2scan": {"lattice_angstrom": [[4.718, 2.724, 0.0], [-4.718, 2.724, 0.0], [1.57, -0.913, 36.092]], "species": ["N", "N", "N", "Hf", "Hf", "Hf", "N", "N", "N", "Al", "Al", "Al", "N", "N", "N", "Ga", "Ga", "Ga", "N", "N", "N", "Al", "Al", "Al", "N", "N", "N", "Ga", "Ga", "Ga", "N", "N", "N", "Al", "Al", "Al", "N", "N", "N", "Ga", "Ga", "Ga", "N", "N", "N", "Al", "Al", "Al", "N", "N", "N", "Ga", "Ga", "Ga", "N", "N", "N", "Al", "Al", "Al", "N", "N", "N", "Hf", "N", "N", "N", "Hf", "Hf", "Hf", "N", "N", "N", "Hf", "Hf", "Hf", "N", "N", "N", "Hf", "Hf", "Hf"], "cartesian_positions_angstrom": [[0.001, 1.823, -14.789], [3.146, 1.823, -14.79], [-3.146, 1.823, -14.789], [0.0, 3.641, -13.413], [1.572, 0.917, -13.412], [-1.573, 0.916, -13.417], [1.572, 2.729, -12.353], [0.0, 0.005, -12.353], [-1.573, 2.729, -12.355], [-0.0, 0.0, -10.471], [1.573, 2.724, -10.471], [-1.573, 2.724, -10.472], [1.573, 0.908, -9.9], [-0.0, 3.632, -9.9], [-1.573, 0.908, -9.9], [1.573, 0.908, -7.936], [-0.0, 3.632, -7.936], [-1.573, 0.908, -7.936], [1.573, 2.724, -7.276], [-0.0, 0.0, -7.276], [-1.573, 2.724, -7.276], [-1.573, 2.724, -5.38], [0.0, 0.0, -5.38], [1.573, 2.724, -5.38], [-3.145, 3.632, -4.808], [-1.573, 0.908, -4.808], [0.0, 3.632, -4.808], [-3.145, 3.632, -2.846], [-1.573, 0.908, -2.846], [0.0, 3.632, -2.846], [-1.573, 2.724, -2.178], [0.0, 0.0, -2.178], [1.573, 2.724, -2.178], [-1.573, 2.724, -0.286], [0.0, 0.0, -0.286], [1.573, 2.724, -0.286], [-3.145, 3.632, 0.286], [-1.573, 0.908, 0.286], [0.0, 3.632, 0.286], [-3.145, 3.632, 2.252], [-1.573, 0.908, 2.252], [0.0, 3.632, 2.252], [-1.573, 2.724, 2.919], [0.0, 0.0, 2.919], [1.573, 2.724, 2.919], [-1.574, 2.725, 4.814], [-0.0, -0.002, 4.814], [1.574, 2.725, 4.814], [-3.149, 3.634, 5.385], [-1.569, 0.91, 5.385], [-0.0, 3.628, 5.385], [-0.0, 3.618, 7.35], [1.56, 0.915, 7.349], [-1.561, 0.915, 7.349], [-1.594, 2.736, 8.005], [-0.0, 5.424, 8.005], [1.593, 2.736, 8.005], [-1.661, 2.774, 9.898], [-0.0, 5.347, 9.899], [1.66, 2.774, 9.898], [1.469, 0.967, 10.51], [-1.47, 0.967, 10.51], [-0.0, 3.513, 10.509], [-0.001, 1.819, 11.991], [1.463, 0.975, 13.522], [-1.468, 0.975, 13.522], [-0.003, 3.513, 13.52], [-0.003, 5.396, 14.572], [1.614, 2.751, 14.574], [-1.619, 2.751, 14.573], [1.571, 4.544, 15.977], [-0.003, 1.82, 16.014], [-1.576, 4.544, 15.977], [3.143, 3.641, 17.337], [1.569, 0.917, 17.337], [-0.003, 3.634, 17.338], [-0.003, 5.453, 18.636], [-1.578, 2.725, 18.631], [1.572, 2.725, 18.631], [1.571, 4.535, 19.941], [-0.003, 1.82, 19.935], [3.141, 1.811, 19.941]]}}], "notes_on_the_results": {"notes": ["the search could add or remove atoms at the chemical potentials given, as if from a reservoir, and the interface energy includes what that gained; had the two crystals been their only source, with pure elements left over or the alloy's proportions shifted, the same cells would give 0.55 J/m², or less if those elements reacted in turn"]}, "run_times": ["structure search with the learned potential PET-MAD, 3 runs (82 to 191 atoms): 449 to 1,153 s each on 16 vCPUs (AMD EPYC).", "r²SCAN relaxation in our DFT code, 2 runs (82 atoms): 142 to 194 s each on 16 vCPUs (AMD EPYC).", "r²SCAN single point in our DFT code (82 atoms): 213 s on 16 vCPUs (AMD EPYC).", "r²SCAN single point in our DFT code (82 atoms): 89 s on 16 vCPUs (AMD EPYC)."]}